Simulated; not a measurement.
{"formula": "Dy3Co2Ge4", "space_group": "C2/m", "property": "orbital make-up of the electronic states", "method": {"name": "r²SCAN, with Löwdin's projections of the states", "program": "our DFT code", "known_error": "In our tests on 61 crystals, our DFT code and VASP agreed within 0.05 eV on a centre and 1 point on a share nine times in ten, but another choice of orbitals often changes a share by 10 to 60% of itself, and typically moves a centre by 0.1 eV, or by 0.3 for an early metal's d and 0.7 for a metal's p."}, "notes": ["Our DFT code projects the states on free atoms' orbitals, made orthogonal by Löwdin's method, and our own script averages over energy, so counts and shares are approximate.", "A shell's centre is the mean energy of the middle 80% of its filled states, over all its element's atoms, and its marks are the means around their 10% and 90% points. Its count includes its share of the bonds, so a formally empty shell has one too.", "Energies are from the Fermi level, and states are counted down to −12 eV, or −17 for Dy 5d, Ge 4s and Ge 4p. A shell may have gaps between its marks, so its centre is a mean and needn't be a level. Weight in a distant band can pull a mark far out, and the centre too.", "Densities of states are of both spins, and are converged to about 5%, except beside narrow peaks and in dips. Those at the Fermi level are averaged over about 0.1 eV, so beside a steep edge they take in its tail.", "The rest of the states lies in shells that aren't named, such as most elements' outer s, or in no orbital, as between the atoms. Most metals' empty p shells aren't projected on, so their neighbours' counts and shares take in part of that weight.", "The d shell of Dy is wide enough to take in part of the neighbours' states, so its weight in the filled states and at the Fermi level can be too high.", "The remaining notes are on the crystal's structure and ground state.", "Dy is calculated as trivalent, with its 4f electrons held in the core, so their moment and levels are left out. Its PAW file is pslibrary's, regenerated with an added f projector that was set by agreement with VASP.", "r²SCAN puts the magnetic metals Cr, Fe and Co too low in energy beside many of their compounds, so one that has been made can seem unstable, most of all where that element is among its competing phases.", "r²SCAN can give a metal moments that are too large, or that the real one lacks, and can choose the wrong order."], "structure": {"cell": {"a": 10.585, "b": 4.15, "c": 8.023, "beta": 107.91}, "sites": [["Dy", "2a", 0, 0, 0], ["Dy", "4i", 0.3746, 0, 0.3088], ["Co", "4i", 0.3109, 0, 0.6335], ["Ge", "4i", 0.0968, 0, 0.4], ["Ge", "4i", 0.2902, 0, 0.9211]], "relaxed_in": "r²SCAN", "starting_structure": "a calculated one from the Materials Project"}, "values": {"filled_shells": {"Dy 5d": {"electrons_per_atom": 2.3, "centre_eV": -2.67, "lower_mark_eV": -8.2, "upper_mark_eV": -0.4}, "Co 3d": {"electrons_per_atom": 7.9, "centre_eV": -2.09, "lower_mark_eV": -3.6, "upper_mark_eV": -0.7}, "Ge 4s": {"electrons_per_atom": 1.4, "centre_eV": -8.98, "lower_mark_eV": -10.6, "upper_mark_eV": -5.0}, "Ge 4p": {"electrons_per_atom": 2.9, "centre_eV": -3.06, "lower_mark_eV": -5.7, "upper_mark_eV": -1.1}}, "states_at_the_fermi_level_per_eV_per_atom": 0.46, "mean_states_per_eV_per_atom_in_ranges_from_the_fermi_level": {"−1.5 to 0 eV": 0.73, "−0.3 to 0 eV": 0.54, "0 to 0.3 eV": 0.43, "0 to 1.5 eV": 0.49}, "shares_at_the_fermi_level_percent": {"Dy 5d": 39, "Co 3d": 36, "Ge 4p": 19, "Ge 4s": 2, "the rest": 5}, "states_at_the_fermi_level_per_eV_per_atom_of_its_element": {"Dy 5d": 0.53, "Co 3d": 0.74, "Ge 4s": 0.02, "Ge 4p": 0.19}}, "ground_state": {"method": "r²SCAN", "program": "our DFT code", "energy_above_hull_meV_per_atom": 12, "magnetic_order_without_4f_moments": "antiferromagnetic"}, "notes_on_the_results": {"notes": ["Within 1.5 eV of the Fermi level the density of states, per eV and atom and averaged over about 0.1 eV, is highest (1.11) at the lower end of that range. Within 1.5 eV of the Fermi level it is lowest (0.42) at +0.35 eV."]}, "run_times": {"this_property": ["Our DFT code, r²SCAN single point with density of states (18 atoms, 175 k-points, 1,053-point k-mesh for the density of states, spin-polarised): 6.1 min on 16 vCPUs (AMD EPYC)."]}}